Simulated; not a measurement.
{"formula": "VRu", "space_group": "Pm-3m", "property": "relaxed structure and formation energy", "method": {"name": "r²SCAN", "program": "dft", "known_error": "On magnetic metals in our tests, it missed measured formation enthalpies by 0.08 eV per atom and volumes by 2% on average."}, "notes": ["A learned potential took the relaxation's first steps, and DFT finished it. No distortion of lower symmetry was looked for, except any that an order of spins or orbitals brings, so the crystal may be unstable against one.", "The hull is built from a list of measured and predicted phases of these elements, in the same method. Most of those were relaxed by a learned potential and then loosely by DFT, which in a few left the potential's cell as it was.", "In our tests the cohesive energies of 22 transition metals missed by 0.4 eV per atom on average, and a compound carries its elements' errors in proportion.", "The states at the Fermi level are averaged over about 0.1 eV.", "The formation energy is relative to bcc V and hcp Ru.", "A real form can lie above another if it is made at high pressure or temperature. DFT can also misrank two forms, as r²SCAN puts rutile above anatase, and hcp Co above bcc.", "r²SCAN can give a metal moments that are too large, or that the real one lacks, and can choose the wrong order."], "structure": {"cell": {"a": 2.996}, "sites": [["V", "1a", 0, 0, 0], ["Ru", "1b", 0.5, 0.5, 0.5]], "relaxed_in": "r²SCAN", "before_relaxation": {"source": "a measured one from the Crystallography Open Database", "space_group": "P4/mmm", "cell": {"a": 2.944, "c": 3.126}, "sites": [["V", "1a", 0, 0, 0], ["Ru", "1d", 0.5, 0.5, 0.5]]}}, "values": {"formation_energy_eV_per_atom": -0.312, "energy_above_hull_meV_per_atom": 17, "cohesive_energy_eV_per_atom": 5.8, "band_gap_eV": 0.0, "states_at_fermi_level_per_eV_per_atom": 0.97, "unenhanced_sommerfeld_coefficient_mJ_per_K2_per_mol_of_atoms": 2.3, "density_g_per_cm3": 9.38, "volume_Å3_per_atom": 13.45, "magnetic_order": "ferromagnetic", "kind_of_order_is_decided_in_this_method": true, "net_moment_μB_per_formula_unit": 0.8, "dimensions_of_bonding": 3, "is_polar": false, "nearest_neighbours_Å": {"V–Ru": 2.6}, "neighbours": {"V": "8 Ru at 2.60 Å and 6 V at 3.00 Å", "Ru": "8 V at 2.60 Å and 6 Ru at 3.00 Å"}, "lowest_mixture_of_other_formulas": [{"formula": "V5Ru3", "space_group": "Cmmm", "share_of_atoms": 0.5, "formation_energy_eV_per_atom": -0.367, "structure_is_from": "Alexandria"}, {"formula": "V3Ru5", "space_group": "Pbam", "share_of_atoms": 0.5, "formation_energy_eV_per_atom": -0.29, "structure_is_by_analogy": true}], "energy_above_that_mixture_meV_per_atom": 17}, "measured": ["Measured at an unlisted temperature, in space group P4/mmm: a = 2.944 Å and c = 3.126 Å (Waterstrat and Manuszewski, Journal of the Less-Common Metals 48, 151, 1976; COD 1528182). The relaxed volume is 0.7% smaller. The relaxed crystal is more symmetric than the measured one: its cell's shape differs by strains of up to 4.0%.", "Measured: band gap 0 eV (CsCl type, a metal, no gap).", "Measured: volume 13.50 Å³/atom (diffraction).", "Measured: volume 13.37 Å³/atom (diffraction)."], "notes_on_the_results": {"notes": ["The crystal's relaxation began in space group P4/mmm with 2 atoms in the primitive cell, and ended within 0.03 Å of the higher symmetry of space group Pm-3m.", "Another structure of this formula, one from OQMD in space group Pmma, lies 6 meV per atom below the crystal. That structure has a formation energy of −0.318 eV per atom and 13.4 Å³ per atom, and is listed with 12 atoms in its primitive cell. On its own mesh of k-points, that structure's gap is zero in r²SCAN (a full calculation may find another magnetic order).", "The relaxed crystal is itself among the listed phases, one from the Materials Project, and the Materials Project or the COD lists a sample in its space group."]}, "run_times": {"relaxation_and_ground_state": ["r²SCAN single point, 10 runs: from 3 s (2 atoms, 2,662 k-points, light settings) to 62 s (8 atoms, 676 k-points, spin-polarised, light settings) on 4 vCPUs, summing to 2.4 min.", "r²SCAN single point (8 atoms, 800 k-points, spin-polarised, light settings): 14 s on 16 vCPUs (AMD EPYC).", "r²SCAN relaxation, 3 runs (2 atoms): from 18 s (3,168 k-points, 9 steps) to 51 s (3,168 k-points, spin-polarised, 9 steps) on 4 vCPUs (AMD EPYC), summing to 1.7 min.", "r²SCAN relaxation, 3 runs (spin-polarised): from 37 s (2 atoms, 7,680 k-points, 5 steps) to 3.8 min (4 atoms, 700 k-points, 9 steps) on 16 vCPUs, summing to 5.3 min.", "r²SCAN relaxation, with its SCF unconverged (4 atoms, 700 k-points, spin-polarised, 14 steps): 66 s on 16 vCPUs (AMD EPYC).", "r²SCAN single point with band energies (2 atoms, 7,680 k-points, bands at 637 k-points, spin-polarised): 28 s on 4 vCPUs (AMD EPYC).", "Together these used 2.1 vCPU-hours."]}}